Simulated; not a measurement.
{"formula": "Li3CeBr6", "space_group": "C2", "property": "refractive index and optical absorption", "method": {"name": "r²SCAN+U by independent particles, moved to HSE06's gap, without excitons, local fields, phonons or spin–orbit coupling", "program": "dft", "known_error": "We have no test on magnets, and in our tests on 54 other crystals with direct gaps over 1.2 eV, it missed the refractive index measured below the gap by 3% on average."}, "notes": ["Spin–orbit coupling, which is left out, splits a partly filled f shell, and may change the gap and this spectrum markedly.", "The onsets share the error of HSE06's gap. We have no test on such magnets, and in our tests on 44 magnetic insulators of 3d metals HSE06 missed the measured gap by 0.7 eV on average.", "Coordinates of k are in the reciprocal axes of the conventional cell.", "The remaining notes are on the crystal's structure and ground state.", "In our tests on UO₂, CeO₂ and CeF₃, the gap in r²SCAN+U was about 1 to 3 eV too narrow (against the measured gaps in Chen and Kaltsoyannis, J. Phys. Chem. C 126, 11426, 2022; Lukens et al., Chemical Science, 2023; and Itoh et al., Journal of Luminescence, 2009).", "r²SCAN+U can choose the wrong magnetic order, or give one to a crystal that really has none."], "caution": "Some of these results are doubtful; see the notes after them.", "structure": {"cell": {"a": 7.029, "b": 12.281, "c": 6.907, "beta": 110.59}, "sites": [["Li", "2a", 0, 0, 0], ["Li", "2a", 0, 0.3451, 0], ["Li", "2b", 0, 0.5012, 0.5], ["Ce", "2a", 0, 0.6696, 0], ["Br", "4c", 0.2408, 0.4948, 0.2558], ["Br", "4c", 0.2393, 0.1565, 0.2458], ["Br", "4c", 0.2396, 0.3451, 0.7663]], "relaxed_in": "r²SCAN+U (U = 1 eV on Ce)", "starting_structure": "a calculated one, made by putting other elements into a structure from the Materials Project or the Crystallography Open Database and relaxing it with the learned potential PET-OMat"}, "values": {"refractive_index_at_long_wavelengths": 1.71, "electronic_permittivity": 2.92, "refractive_index_at_589_nm": 1.73, "refractive_index_at_589_nm_by_polarisation": {"nearly perpendicular to the ab plane": 1.71, "at 10° from a": 1.73, "along b": 1.74}, "birefringence_at_long_wavelengths": 0.024, "birefringence_at_589_nm": 0.025, "abbe_number": 50, "onset_of_direct_absorption_at_1_per_μm_eV": 6.11, "onset_above_band_gap_eV": 1.31, "onset_of_direct_absorption_at_10_per_μm_eV": 7.14, "direct_absorption_at_589_nm_per_μm": 0, "efficiency_of_an_ideal_solar_cell_0.5_μm_thick_by_direct_absorption_percent": 0.0}, "ground_state": {"method": "r²SCAN+U", "program": "dft", "energy_above_hull_meV_per_atom": 34, "magnetic_order": "ferromagnetic", "kind_of_order_is_decided_in_this_method": false}, "notes_on_the_results": {"notes": ["Every transition is moved up by 2.67 eV, which makes the least direct gap 4.81 eV, as in HSE06. That is also its band gap, to within 0.02 eV.", "The transition across r²SCAN+U's least direct gap, at the zone-boundary point k = (0, 1, 0.5), is forbidden or nearly so: its Kane energy 2|p|²/m is under 0.01 eV. No transition at that point up to 3.0 eV higher has a mean Kane energy of 1 eV.", "Direct absorption that is under 1 per μm, but can still matter in a thick piece, begins at the least direct gap of 4.81 eV.", "The polarisations' onsets lie close together: their spread, from where one reaches 1 per μm to where all do, is 0.05 eV.", "Up to 12 eV, the mean ε₂, smoothed by 0.1 eV, has peaks of 0.42 at 6.4 eV, 0.79 at 7.3 eV, 3.8 at 8.3 eV and 6.6 at 10.0 eV.", "The shift exceeds the gap that it corrects, so the strength of the absorption near the edge is uncertain. Where that absorption is strong, the index is uncertain too, even at long wavelengths. In a magnet one shift for all transitions is crude, and those within an ion's own shell, which colour many such crystals, are missing. r²SCAN+U misplaces the f levels of Ce, so the transitions from or to them are unreliable.", "The remaining notes are on the crystal's structure and ground state.", "The magnetic order is undecided, since the lowest states are too close to rank with confidence."]}, "run_times": {"this_property": ["HSE06 single point with band energies (10 atoms, 3×3×3 k-mesh, bands at 5 k-points, spin-polarised): 2.8 min on 16 vCPUs (Intel Xeon).", "r²SCAN+U single point with independent-particle optics, 2 runs (10 atoms, 160 k-points, spin-polarised): 84 s (1 k-point for the optics, 31 empty bands) and 7.7 min (62 empty bands, k·p interpolation between the k-points) on 16 vCPUs (Intel Xeon).", "Together these used 3.2 vCPU-hours."]}}